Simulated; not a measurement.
{"formula": "NaAlGe", "space_group": "P4/nmm", "property": "sound speeds, the Debye temperature, and rough estimates of the thermal conductivity", "method": {"name": "Christoffel's equation for sound, starting from the crystal as relaxed in BLYP", "program": "dft", "run_in": "BLYP", "by_quantity": ["Debye temperature, longitudinal speed of sound, transverse speed of sound: BLYP, from the elastic constants"], "in_general": "The elastic constants, from strained cells in the ground state's own method, give the speeds and the Debye temperature. Cahill's model gives the conductivity of a glass, and Slack's formula a rough one for the crystal, with no scattering calculated and the anharmonicity guessed from Poisson's ratio. In our test on 51 measured crystals, with r²SCAN's elastic constants, Slack's was typically off by a factor of 2.6, either way. The ground state's own program gives the stresses. Our own scripts fit the elastic constants to them, and apply the published formulas."}, "structure": {"origin_choice": 2, "cell": {"a": 4.264, "c": 7.489}, "sites": [["Na", "2c", 0.25, 0.25, 0.3649], ["Al", "2a", 0.75, 0.25, 0], ["Ge", "2c", 0.25, 0.25, 0.7872]], "relaxed_in": "BLYP", "starting_structure": "a measured one from the Crystallography Open Database"}, "values": {"longitudinal_sound_speed_of_a_polycrystal_in_km/s": 4.23, "shear_sound_speed_of_a_polycrystal_in_km/s": 2.34, "Debye_mean_of_the_sound_speeds_in_km/s": 2.59, "highest_sound_speed_in_any_direction_in_km/s": 4.73, "lowest_sound_speed_in_any_direction_in_km/s": 1.82, "acoustic_impedance_of_a_polycrystal_in_MRayl": 12.7, "Debye_temperature_from_the_elastic_constants_in_K": 272, "least_lattice_thermal_conductivity_at_300_K_by_Cahill's_model_in_W/(m_K)": 0.58, "lattice_thermal_conductivity_at_300_K_by_Slack's_formula_in_W/(m_K)": null}, "notes_on_the_results": {"notes": ["Sound, from the elastic constants by the DFT code's BLYP: in a polycrystal 4.23 km/s lengthwise and 2.34 in shear, from a bulk modulus of 31.8 GPa, a shear modulus of 16.4 GPa and a density of 2.99 g/cm³. Its acoustic impedance is 12.7 MRayl.", "The three waves' speeds in km/s are 4.73, 2.24 and 1.82 along a; 4.27, 2.24 and 2.24 along c. Over all directions they range from 1.82 to 4.73.", "Debye temperature: 272 K, from a mean speed of 2.59 km/s, which is over the single crystal's directions and weights the slowest waves most.", "Cahill's model gives 0.58 W/(m K) at 300 K for the conductivity that its lattice would have as a glass, which is roughly the least that it could have.", "In BLYP it is a metal, whose electrons carry and scatter heat, so Slack's estimate is left out."]}, "run_times": {"this_calculation": ["BLYP relaxation in a fixed cell for the elastic constants, 4 runs (6 atoms, 2,304 k-points): from 22 s to 41 s (both of those: 4 steps) on 16 vCPUs, summing to 2.0 min."]}}